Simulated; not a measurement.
{"formula": "Sc3NiAl3Sn2", "space_group": "P-62m", "property": "Bader charges", "method": {"name": "r²SCAN, with Bader's analysis of the density", "program": "our DFT code", "known_error": "In our tests on over 100 crystals, our DFT code's and VASP's mean charges of an element differed by 0.01 e in the median, and by about 0.3 e at most, in perchlorates, where our DFT code's match a calculation with all the electrons."}, "notes": ["A Bader charge is not an oxidation state: in a salt it's usually smaller, and in an alloy it also counts how the atoms share the space.", "Our own script averages the atoms' charges, and gives any maximum of the density on a bond between two like atoms of a non-metal or metalloid to those atoms.", "Electrons between the atoms, as in an electride, count as an atom's unless the density has a maximum there.", "The values leave out spin–orbit coupling."], "values": {"mean_charges_e": {"Sc": 1.47, "Ni": -2.83, "Al": 0.89, "Sn": -2.13}, "mean_basin_volumes_Å3": {"Sc": 12.2, "Ni": 26.0, "Al": 13.1, "Sn": 34.8}}, "structure": {"cell": {"a": 6.991, "c": 4.047}, "sites": [["Sc", "3f", 0.3825, 0, 0], ["Ni", "1a", 0, 0, 0], ["Al", "3g", 0.7783, 0, 0.5], ["Sn", "2d", "1/3", "2/3", 0.5]], "relaxed_in": "r²SCAN", "starting_structure": "a calculated one from the Alexandria database"}, "ground_state": {"method": "r²SCAN", "program": "our DFT code", "energy_above_hull_meV_per_atom": 35, "magnetic_order": "none"}, "run_times": {"this_property": ["Our DFT code, r²SCAN single point with Bader charges (9 atoms, 588 k-points): 35 s on 4 vCPUs (AMD EPYC)."]}}